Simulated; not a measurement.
{"formula": "Gd2B3C2", "space_group": "Cmmm", "property": "magnetic ground state among collinear orders", "method": {"name": "r²SCAN", "program": "dft", "known_error": "On compounds whose moments are Gd's in our tests, it told rightly whether a magnet has a net moment or is an antiferromagnet in 74 of 88, and gave a net moment to 14 of the 68 antiferromagnets. Its competing phases and elements may have used one too. Put on one zero, their energies agreed within 0.13 meV per atom in nine of ten, but about one magnetic run in fifty ended in another state."}, "notes": ["The moments are spins alone, and a site's is that within a sphere whose radius is about 0.4 of its atom's shortest bond.", "r²SCAN can choose the wrong magnetic order in a metal."], "caution": "Some of these results are doubtful; see the notes after them.", "values": {"magnetic_order": "antiferromagnetic", "kind_of_order_is_decided_in_this_method": true, "net_moment_μB_per_formula_unit": 0.0, "site_moments_μB": {"Gd": [6.99, -6.99]}, "list_of_orders": [{"order": "the ground state's order (spins opposed in none of the Gd–Gd pairs at 3.42 Å, all at 3.59 Å and none at 3.72 Å)", "energy_meV_per_magnetic_atom": -11.0}, {"order": "spins opposed in none of the Gd–Gd pairs at 3.42 Å, all at 3.59 Å and all at 3.72 Å", "energy_meV_per_magnetic_atom": -2.0}, {"order": "parallel spins", "energy_meV_per_magnetic_atom": 0}, {"order": "spins opposed in none of the Gd–Gd pairs at 3.42 Å, none at 3.59 Å and all at 3.72 Å", "energy_meV_per_magnetic_atom": 1.3}, {"order": "spins opposed in all of the Gd–Gd pairs at 3.42 Å, half at 3.59 Å and none at 3.72 Å", "energy_meV_per_magnetic_atom": 2.3}]}, "structure": {"cell": {"a": 3.431, "b": 13.664, "c": 3.719}, "sites": [["Gd", "4i", 0, 0.1342, 0], ["B", "2c", 0.5, 0, 0.5], ["B", "4j", 0, 0.2828, 0.5], ["C", "4j", 0, 0.395, 0.5]], "relaxed_in": "r²SCAN", "starting_structure": "a calculated one from the Materials Project"}, "ground_state": {"method": "r²SCAN", "program": "dft", "energy_above_hull_meV_per_atom": 0}, "notes_on_the_results": {"notes": ["By their coarse meshes of k-points, the list's energies can be several meV off.", "Spins are parallel out to 3.43 Å, and opposed in all of the Gd–Gd pairs at 3.60 Å and in none at 3.67 Å. The spins form (010) layers 3.2 to 3.7 Å apart, two up and two down.", "This is the lowest state found from 13 collinear starts. The list's distances and energies, per Gd, are from rougher runs with fewer k-points, on the structure relaxed from parallel spins. With the two compared states relaxed and with the full k-points, this state lies 12.0 meV per Gd below parallel spins. The list leaves out further states, from +3.0 up."]}}